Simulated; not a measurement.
{"formula": "KCeInSe3", "space_group": "P2_1/m", "property": "orbital make-up of the electronic states", "method": {"name": "r²SCAN+rVV10, with Löwdin's projections of the states", "program": "our DFT code", "known_error": "In our tests on 61 crystals, our DFT code and VASP agreed within 0.05 eV on a centre and 1 point on a share nine times in ten, but another choice of orbitals often changes a share by 10 to 60% of itself, and typically moves a centre by 0.1 eV, or by 0.3 for an early metal's d and 0.7 for a metal's p."}, "notes": ["Our DFT code projects the states on free atoms' orbitals, made orthogonal by Löwdin's method, and our own script averages over energy, so counts and shares are approximate.", "A shell's centre is the mean energy of the middle 80% of its filled states, over all its element's atoms, and its marks are the means around their 10% and 90% points. Its count includes its share of the bonds, so a formally empty shell has one too.", "Densities of states are of both spins, and are converged to about 5%, except beside narrow peaks and in dips. Those at the Fermi level are averaged over about 0.1 eV, so beside a steep edge they take in its tail.", "The empty d shell of K isn't projected on, though those of Ca, Sr and Ba are. So the other atoms' figures take in part of that weight, and can read up to about a fifth higher than they would beside one of those three.", "Most metals' empty p shells aren't projected on, so their neighbours' counts and shares take in part of that weight.", "The d shell of Ce is wide enough to take in part of the neighbours' states, so its weight in the filled states and at the Fermi level can be too high.", "These states are calculated without spin–orbit coupling, which would split Ce 4f, In 5p and Se 4p.", "The remaining notes are on the crystal's structure and ground state.", "r²SCAN leaves the 4f electron of trivalent Ce at the Fermi level, which can make an insulator a metal. A partly filled 4f shell has several states in r²SCAN, and a calculation can end in one that is up to 0.1 eV per atom above the lowest.", "r²SCAN+rVV10 can give a metal moments that are too large, or that the real one lacks, and can choose the wrong order."], "caution": "The crystal's structure or ground state is in some doubt; see the notes after the results.", "structure": {"cell": {"a": 9.269, "b": 4.114, "c": 9.781, "beta": 99.48}, "sites": [["K", "2e", 0.166, 0.25, 0.2027], ["Ce", "2e", 0.6406, 0.25, 0.164], ["In", "2e", 0.1226, 0.25, 0.5579], ["Se", "2e", 0.1284, 0.25, 0.835], ["Se", "2e", 0.5814, 0.25, 0.8595], ["Se", "2e", 0.6864, 0.25, 0.4655]], "relaxed_in": "r²SCAN+rVV10", "starting_structure": "a calculated one from the Alexandria database"}, "values": {"filled_shells": {"K 3p": {"electrons_per_atom": 6.0, "centre_eV": -14.35, "lower_mark_eV": -14.4, "upper_mark_eV": -14.3}, "Ce 5d": {"electrons_per_atom": 1.9, "centre_eV": null, "lower_mark_eV": null, "upper_mark_eV": -1.8}, "Ce 4f": {"electrons_per_atom": 1.1, "centre_eV": -0.5, "lower_mark_eV": -2.0, "upper_mark_eV": 0.0}, "In 5s": {"electrons_per_atom": 1.2, "centre_eV": -5.11, "lower_mark_eV": -8.8, "upper_mark_eV": -0.8}, "In 5p": {"electrons_per_atom": 1.7, "centre_eV": null, "lower_mark_eV": null, "upper_mark_eV": -1.0}, "Se 4p": {"electrons_per_atom": 4.6, "centre_eV": -2.45, "lower_mark_eV": -3.8, "upper_mark_eV": -1.4}}, "states_at_the_fermi_level_per_eV_per_atom": 0.79, "mean_states_per_eV_per_atom_in_ranges_from_the_fermi_level": {"−1.5 to 0 eV": 0.33, "−0.3 to 0 eV": 0.47, "0 to 0.3 eV": 0.22, "0 to 1.5 eV": 0.72}, "shares_at_the_fermi_level_percent": {"Ce 4f": 93, "Se 4p": 2, "In 5s": 2, "In 5p": 1, "Ce 5d": 1}, "states_at_the_fermi_level_per_eV_per_atom_of_its_element": {"Ce 5d": 0.025, "Ce 4f": 4.4, "In 5s": 0.095, "In 5p": 0.067, "Se 4p": 0.038}}, "ground_state": {"method": "r²SCAN+rVV10", "program": "our DFT code", "energy_above_hull_meV_per_atom": 103, "magnetic_order": "ferromagnetic", "kind_of_order_is_decided_in_this_method": false}, "notes_on_the_results": {"notes": ["Part of Ce 5d lies far down, among the s bands, which pull its lower mark down to −11.7 eV, and can pull its centre too, which comes out at −3.63 eV, so neither is given as a value.", "Part of In 5p lies far down, among the s bands, which pull its lower mark down to −12.5 eV, and can pull its centre too, which comes out at −4.08 eV, so neither is given as a value.", "Energies are from the Fermi level, and states are counted down to −12 eV, or −17 for K 3p, Ce 5d, In 5s, In 5p and Se 4p. A shell may have gaps between its marks, so its centre is a mean and needn't be a level. Weight in a distant band can pull a mark far out, and the centre too.", "Within 1.5 eV of the Fermi level the density of states, per eV and atom and averaged over about 0.1 eV, is highest (4.17) at the upper end of that range. Within 1.5 eV of the Fermi level it is lowest (0.050) at +0.40 eV.", "The remaining notes are on the crystal's structure and ground state.", "The magnetic order is undecided, since the lowest states are too close to rank with confidence."]}, "run_times": {"this_property": ["Our DFT code, r²SCAN+rVV10 single point with density of states (12 atoms, 144 k-points, 896-point k-mesh for the density of states, spin-polarised): 5.6 min on 16 vCPUs (Intel Xeon)."]}}